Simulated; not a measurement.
{"defect": "a vacancy of O", "place": "3.9 Å into the ZnO from interface 2, ZnO(11-20) over amorphous Al₂O₃", "stack": "amorphous Al₂O₃ on ZnO(11-20)", "series": ["the O vacancy in a stack of amorphous Al₂O₃ on ZnO(11-20), by its depth at interface 2, ZnO(11-20) over amorphous Al₂O₃"], "model": "The clean cell has 253 atoms and is 11.2 × 10.4 Å in the plane. It repeats 13 Å of ZnO and 12 Å of amorphous Al₂O₃, with no vacuum. The periodic stack has 13 Å of ZnO(11-20), at its own lattice, and 12 Å of amorphous Al₂O₃, with two abrupt interfaces and no hydrogen. The glass was melted and quenched between the crystal's faces, with springs to keep the crystal whole, on the learned potential NEP89, and then annealed on the learned potential PET-MAD, while a restraint kept the layers from polarising along the normal. This one was chosen from 8 that r²SCAN relaxed, by their energies, gaps, built-in fields and odd coordinations. r²SCAN aged it by keeping whichever of 210 local disturbances lowered it without ordering the glass further, and relaxed its atoms and its period. One that lowered it by 0.3 eV, at rough settings, wasn't kept. It is one model of many possible local structures. The disorder of so small a cell leaves a built-in field of about 0.7 V/nm in the film, in HSE06, which shifts its levels with depth.", "method": "Plane-wave PAW DFT in our DFT code, with waves that fade out about a cutoff of 510 eV and end at 561, the one k-point (¼, ¼, ¼) and 0.01 eV of Gaussian smearing. The meta-GGA r²SCAN and the screened hybrid HSE06 each relaxed all the atoms, at a fixed lattice. The learned potential PET-MAD, which knows no charge, relaxed 58 starts near this site and proposed 20 forms. Rough neutral single points, and then the relaxed states' orbitals, suggested which charges could be stable with the Fermi level between about -0.3 and 2.8 eV on HSE06's scale below. No charge past ±4 was tried, nor past ±2 in a cell that differs from the clean one only by an O atom or an added H. r²SCAN relaxed the likeliest forms, and some that were built by rule, with the charge +2, +1 or 0. In each charge that it held, it also relaxed any new form among the lowest two that another learned potential found from those forms and 32 or more distortions. That search had two rounds, whose starts and forms are counted together, repeats included. The second had more and other distortions, and handed up to twice as many forms to r²SCAN. HSE06 relaxed the lowest of them and further starts, with the charge +2, +1 or 0. Each charge's lowest state was then solved again, in every functional, with a free spin and a search for lower electronic states. A charge counts only if it stays at the defect. Its periodic images are removed by this study's own solution of Komsa and Pasquarello's model, with a Gaussian charge and a fitted dipole between layers of calculated permittivity, lined up at the far atoms. As a check, HSE06 relaxed each state again in a cell of twice the area, without that search. A layer's band edges are calculated apart, in the same functional on a k-mesh, and lined up by the potential at its inner atoms. They are the bulk material's, and lack a thin layer's confinement, though a monolayer's are those of the lone sheet. A crystal's have r²SCAN's shift from spin–orbit coupling, which nothing else has, and a glass's lie in the tails of its bands. No energy has vibrations or temperature.", "known_errors": "Against 10 measured levels of dangling bonds at Si and SiC under SiO₂, HSE06 was 0.58 eV off on average (28% of the gap). That failed our check, as it did no better between like cases than predicting no change. On Si its +1/0 levels were on average 0.31 eV too low (28%), and its 0/−1 levels 0.13 eV too high (12%). On SiC those of a C adatom over a second-layer C, which may not be the measured centre, were 2.01 eV too high (62%). Against 46 measured levels of main-group defects in bulk crystals, placed in the middle of such stacks' channels, HSE06 gave a value for 43, and was 0.13 eV off on average (7% of the gap). That missed our marks, but beat predicting no change between like cases. Against 24 measured levels of transition metals placed likewise, HSE06 was 0.18 eV off on average (13% of the gap). That passed our check. Against 9 measured levels in insulators, which are less surely assigned, HSE06 gave a value for 7, and was 0.54 eV off on average (8% of the insulator's calculated gap), mostly too low. That missed our marks, but beat predicting no change between like cases. Against 36 measured valence offsets at insulators, HSE06 was 0.73 eV off on average (36% of their size), mostly too low. That missed our marks, but beat predicting no change between like cases. HSE06's isotropic hyperfine couplings were a median of 22% from 9 measured ones. That missed our marks, but beat predicting no change between like cases. This stack's HSE06 barrier for holes from ZnO into amorphous Al₂O₃, as a mean over its interfaces, is 0.93 eV (85%) under the median of 2 laboratories' measurements. A 4×4 k-mesh moved r²SCAN's formation energies of seven defects by up to 0.03 eV (about 1%) in a stack on Si that is 12 Å wide, and a Si vacancy's by 0.18 eV (about 5%) in one of 11 Å. The search for forms had one round unless the method says two, and it can miss a lower one, above all in a glass. After one round, a harder search put some charge over 0.1 eV lower in r²SCAN in 18 of 70 random defects, by 0.55 eV on average (19% of those formation energies) and up to 1.3. After two, a third round did so in 8 of 50 others, by 0.47 eV on average (23% of those formation energies) and up to 1.0. A state with fewer than two unpaired electrons had our DFT code's light search for lower electronic states, and its standard one lowered none of 180 such states. In 139 defects, VASP's r²SCAN levels on the same structures differed by 0.02 eV on average (0.8% of the first layer's HSE06 gap).", "conventions": "Edges, levels and orbitals count from each functional's own valence edge of ZnO, where that layer comes nearest to the defect. A formation energy has the Fermi level there, and exchanges atoms with O₂ molecules. Atoms keep their numbers in the clean stack. The near atoms' places count from the defect's centre, with z across the layers. Each is at its periodic image nearest that, so a bond may cross the cell's edge. An IAO charge is an atom's charge in our DFT code's intrinsic atomic orbitals. A distortion includes any shift of whole layers against each other, which so small a cell can exaggerate.", "the_site_in_the_clean_stack_in_HSE06": {"atoms": [{"atom": "O90", "bonds_angstrom": ["Zn 1.968", "Zn 1.973", "Zn 1.982", "Zn 1.989"], "bond_angles_degrees": [106.3, 107.8, 108.0, 109.4, 110.9, 114.2], "iao_charge": -1.44}], "distances_between_its_neighbours_angstrom": [3.17, 3.19, 3.2, 3.22, 3.26, 3.33]}, "band_edges_eV": {"HSE06": {"ZnO": {"valence": 0.0, "conduction": 2.52}, "amorphous Al₂O₃": {"valence": -0.58, "conduction": 4.86}}, "HISS": {"ZnO": {"valence": 0.0, "conduction": 3.44}, "amorphous Al₂O₃": {"valence": -0.66, "conduction": 5.84}}, "TASK": {"ZnO": {"valence": 0.0, "conduction": 2.21}, "amorphous Al₂O₃": {"valence": -0.77, "conduction": 5.35}}, "r²SCAN": {"ZnO": {"valence": 0.0, "conduction": 1.24}, "amorphous Al₂O₃": {"valence": -0.67, "conduction": 3.71}}, "G₀W₀ from HSE06, in the bulk crystal, on HSE06's scale, with no like correction to the defect's levels": {"known_error": "G₀W₀'s edges aren't shown to be better than the hybrids'. It has no vertex terms or vibrations, its gap of Si is 1.41 eV, or 26% over the 1.12 measured at room temperature, and a start from r²SCAN made seven crystals' gaps 6 to 15% narrower.", "ZnO": {"valence": -1.18, "conduction": 2.63}}}, "lowest held charges as the Fermi level rises through the gap of ZnO": {"HSE06": ["+2", "0"], "HISS": ["+2", "0"], "TASK": ["+2", "0"], "r²SCAN": ["+2", "0"]}, "charge_transition_levels": [{"charges": "+2/+1", "eV": {"HSE06": 1.93, "HISS": 2.55, "TASK": 0.87, "r²SCAN": 0.95}, "against ZnO": {"in the gap": ["HSE06", "HISS", "TASK", "r²SCAN"]}, "in_HSE06": {"both_charges_can_be_the_lowest": false, "mass_weighted_distortion_angstrom_root_u": 6.7, "note": "The two charges differ in their bonds, so the distortion and any relaxation energy include that rebonding, which may have a barrier.", "from the edges of ZnO, eV": {"over_valence": 1.93, "under_conduction": 0.59}, "from the edges of amorphous Al₂O₃, eV": {"over_valence": 2.51, "under_conduction": 2.93}, "at the fixed atoms of charge +2": {"vertical_level_eV": 2.78, "relaxation_energy_eV": 0.85}, "at the fixed atoms of charge +1": {"vertical_level_eV": 0.59, "relaxation_energy_eV": 1.34}, "eV in a cell of twice the area": 1.96}}, {"charges": "+2/0", "eV": {"HSE06": 1.68, "HISS": 2.31, "TASK": 0.55, "r²SCAN": 0.69}, "against ZnO": {"in the gap": ["HSE06", "HISS", "TASK", "r²SCAN"]}, "in_HSE06": {"both_charges_can_be_the_lowest": true, "mass_weighted_distortion_angstrom_root_u": 12.5, "note": "The two charges differ in their bonds, so the distortion and any relaxation energy include that rebonding, which may have a barrier.", "from the edges of ZnO, eV": {"over_valence": 1.68, "under_conduction": 0.84}, "from the edges of amorphous Al₂O₃, eV": {"over_valence": 2.26, "under_conduction": 3.18}, "eV in a cell of twice the area": 1.7}}, {"charges": "+1/0", "eV": {"HSE06": 1.43, "HISS": 2.06, "TASK": 0.22, "r²SCAN": 0.43}, "against ZnO": {"in the gap": ["HSE06", "HISS", "TASK", "r²SCAN"]}, "in_HSE06": {"both_charges_can_be_the_lowest": false, "mass_weighted_distortion_angstrom_root_u": 5.9, "note": "The two charges differ in their bonds, so the distortion and any relaxation energy include that rebonding, which may have a barrier.", "from the edges of ZnO, eV": {"over_valence": 1.43, "under_conduction": 1.1}, "from the edges of amorphous Al₂O₃, eV": {"over_valence": 2.0, "under_conduction": 3.43}, "at the fixed atoms of charge +1": {"vertical_level_eV": 2.57, "relaxation_energy_eV": 1.14}, "at the fixed atoms of charge 0": {"vertical_level_eV": 0.27, "relaxation_energy_eV": 1.15}, "eV in a cell of twice the area": 1.43}}], "U = E(q+1) + E(q−1) − 2E(q), in eV, by q": {"+1": {"HSE06": -0.51, "HISS": -0.49, "TASK": -0.65, "r²SCAN": -0.52}}, "charge_states": [{"charge": "+2", "formation_energy_eV": {"HSE06": 0.6, "HISS": -0.16, "r²SCAN": 2.72}, "in_HSE06": {"net_spin_moment_mu_B": 0, "atoms": [{"atom": "Zn21", "bonds_angstrom": {"O106": 1.886, "O67": 1.888, "O89": 1.903}, "bond_angles_degrees": [116.3, 119.4, 120.1], "iao_charge": 1.42, "iao_charge_in_the_clean_stack": 1.45}, {"atom": "Zn29", "bonds_angstrom": {"O66": 1.879, "O73": 1.892, "O79": 1.906}, "bond_angles_degrees": [117.0, 120.0, 120.2], "iao_charge": 1.42, "iao_charge_in_the_clean_stack": 1.45}, {"atom": "Zn15", "bonds_angstrom": {"O112": 1.854, "O228": 1.885, "O97": 1.929}, "bond_angles_degrees": [115.2, 120.3, 120.9], "iao_charge": 1.44, "iao_charge_in_the_clean_stack": 1.46}, {"atom": "Zn20", "bonds_angstrom": {"O107": 1.892, "O77": 1.899, "O84": 1.904}, "bond_angles_degrees": [118.3, 120.3, 121.1], "iao_charge": 1.43, "iao_charge_in_the_clean_stack": 1.45}, {"atom": "Zn3", "bonds_angstrom": {"O216": 1.92, "O126": 1.984, "O225": 2.015}, "bond_angles_degrees": [88.8, 111.2, 137.8], "iao_charge": 1.51, "iao_charge_in_the_clean_stack": 1.51}, {"atom": "O112", "bonds_angstrom": {"Zn15": 1.854, "Zn19": 1.932, "Zn11": 1.958}, "bond_angles_degrees": [102.5, 110.9, 119.1], "iao_charge": -1.42, "iao_charge_in_the_clean_stack": -1.42}], "distances_across_the_defect_angstrom": {"Zn21–Zn29": 3.91, "Zn21–Zn15": 3.97, "Zn21–Zn20": 4.02, "Zn29–Zn20": 4.05, "Zn29–Zn15": 4.07, "Zn15–Zn20": 4.27}, "broken_bonds_angstrom": {"Zn3–O112": 2.52}, "largest_move_of_a_host_atom_angstrom": {"within 5 Å": 0.55, "beyond": 0.25}, "localised_orbitals": [{"eV": 2.5, "spin": "both", "filling": 0.0, "share_on_the_near_atoms": 0.42, "largest_shares": {"Zn21": 0.06, "Zn29": 0.06, "Zn15": 0.05, "Zn20": 0.04}}, {"eV": 3.38, "spin": "both", "filling": 0.0, "share_on_the_near_atoms": 0.44, "largest_shares": {"Zn21": 0.08, "Zn15": 0.07, "Zn29": 0.05, "Zn20": 0.04}}], "included_correction_for_periodic_images_eV": 0.42, "near_atoms_angstrom": {"Zn21": [2.24, 0.79, 0.09], "Zn29": [-1.12, 0.79, 2.07], "Zn15": [-1.13, 1.02, -2.0], "Zn20": [0.0, -2.54, 0.07], "O106": [2.72, 0.0, -1.55], "O107": [-0.93, -2.57, -1.58], "O97": [-2.74, 0.05, -1.58], "O89": [1.84, 2.65, 0.04], "O84": [1.9, -2.63, 0.09], "O73": [-2.8, 0.01, 1.66], "O77": [-0.93, -2.6, 1.72], "O79": [-0.92, 2.65, 1.66], "O67": [2.8, -0.01, 1.7], "O66": [0.04, -0.04, 3.29], "Zn19": [-0.03, 3.34, 0.02], "O228": [-0.06, 0.26, -3.35], "O112": [-0.98, 2.82, -1.58], "Zn11": [-2.86, 3.39, -1.48], "Zn3": [-0.12, 3.44, -3.87], "O225": [-1.51, 2.19, -4.63], "O216": [-0.05, -5.19, -3.18], "O126": [1.21, 3.96, -5.24]}}, "change of HSE06's formation energy in a cell of twice the area, eV": -0.04, "higher_forms_without_the_electronic_search": {"r²SCAN": [{"eV_higher": 1.25, "net_spin_moment_mu_B": 0, "new_bonds_angstrom": {"Zn21–O84": 1.99, "Zn22–O89": 2.09, "Zn27–O67": 2.14, "Zn28–O78": 2.11}, "broken_bonds_angstrom": {"Zn21–O89": 3.19, "Zn22–O84": 3.21, "Zn27–O78": 3.02, "Zn28–O67": 3.16}}]}}, {"charge": "+1", "formation_energy_eV": {"HSE06": 2.54, "HISS": 2.39, "r²SCAN": 3.67}, "in_HSE06": {"net_spin_moment_mu_B": 1, "atoms": [{"atom": "Zn21", "bonds_angstrom": {"O106": 1.933, "O67": 1.946, "O89": 1.951}, "bond_angles_degrees": [109.1, 111.8, 112.1], "iao_charge": 1.24, "iao_charge_in_the_clean_stack": 1.45}, {"atom": "Zn29", "bonds_angstrom": {"O66": 1.93, "O73": 1.937, "O79": 1.947}, "bond_angles_degrees": [110.6, 112.6, 113.5], "iao_charge": 1.26, "iao_charge_in_the_clean_stack": 1.45}, {"atom": "Zn15", "bonds_angstrom": {"O112": 1.898, "O228": 1.918, "O97": 1.946}, "bond_angles_degrees": [110.0, 112.2, 117.2], "iao_charge": 1.32, "iao_charge_in_the_clean_stack": 1.46}, {"atom": "Zn20", "bonds_angstrom": {"O107": 1.913, "O77": 1.918, "O84": 1.922}, "bond_angles_degrees": [114.6, 116.2, 116.2], "iao_charge": 1.32, "iao_charge_in_the_clean_stack": 1.45}], "distances_across_the_defect_angstrom": {"Zn21–Zn29": 3.27, "Zn21–Zn20": 3.4, "Zn29–Zn20": 3.42, "Zn21–Zn15": 3.43, "Zn29–Zn15": 3.5, "Zn15–Zn20": 3.71}, "largest_move_of_a_host_atom_angstrom": {"within 5 Å": 0.22, "beyond": 0.1}, "hirshfeld_spins": {"Zn21": 0.18, "Zn29": 0.17, "Zn15": 0.13, "Zn20": 0.12}, "hyperfine_couplings_MHz": [{"atom": "Zn21", "isotope": "Zn-67", "isotropic": 106.0, "principal_values": [98.6, 98.8, 120.6]}, {"atom": "Zn29", "isotope": "Zn-67", "isotropic": 83.8, "principal_values": [77.1, 77.4, 96.9]}, {"atom": "Zn15", "isotope": "Zn-67", "isotropic": 45.1, "principal_values": [40.1, 40.7, 54.6]}, {"atom": "Zn20", "isotope": "Zn-67", "isotropic": 30.5, "principal_values": [26.1, 26.3, 39.2]}], "localised_orbitals": [{"eV": 1.02, "spin": "up", "filling": 1.0, "share_on_the_near_atoms": 0.86, "largest_shares": {"Zn21": 0.17, "Zn29": 0.15, "Zn15": 0.12, "Zn20": 0.11}}, {"eV": 2.28, "spin": "down", "filling": 0.0, "share_on_the_near_atoms": 0.74, "largest_shares": {"Zn21": 0.14, "Zn29": 0.13, "Zn15": 0.1, "Zn20": 0.1}}, {"eV": 4.95, "spin": "up", "filling": 0.0, "share_on_the_near_atoms": 0.43, "largest_shares": {"Zn21": 0.09, "Zn20": 0.07, "Zn29": 0.04, "O89": 0.03}}], "included_correction_for_periodic_images_eV": 0.12, "near_atoms_angstrom": {"Zn21": [1.89, 0.65, 0.09], "Zn29": [-0.93, 0.65, 1.74], "Zn20": [0.02, -2.19, 0.09], "Zn15": [-0.99, 0.87, -1.76], "O107": [-0.92, -2.55, -1.54], "O106": [2.72, -0.01, -1.54], "O97": [-2.73, 0.03, -1.56], "O89": [1.84, 2.6, 0.04], "O79": [-0.9, 2.59, 1.62], "O73": [-2.75, -0.01, 1.64], "O84": [1.89, -2.63, 0.1], "O77": [-0.91, -2.61, 1.71], "O66": [0.04, -0.05, 3.25], "O67": [2.79, -0.02, 1.68], "Zn19": [-0.01, 3.29, -0.02], "O228": [-0.06, 0.26, -3.32], "O112": [-0.92, 2.77, -1.67]}}, "change of HSE06's formation energy in a cell of twice the area, eV": -0.01}, {"charge": "0", "formation_energy_eV": {"HSE06": 3.96, "HISS": 4.45, "r²SCAN": 4.1}, "in_HSE06": {"net_spin_moment_mu_B": 0, "atoms": [{"atom": "Zn21", "bonds_angstrom": {"O106": 1.986, "O89": 2.003, "O67": 2.017, "Zn29": 2.825, "Zn20": 2.857}, "iao_charge": 1.12, "iao_charge_in_the_clean_stack": 1.45}, {"atom": "Zn29", "bonds_angstrom": {"O73": 1.997, "O79": 2.001, "O66": 2.001, "Zn21": 2.825, "Zn20": 2.85}, "iao_charge": 1.14, "iao_charge_in_the_clean_stack": 1.45}, {"atom": "Zn15", "bonds_angstrom": {"O112": 1.959, "O228": 1.978, "O97": 2.001}, "bond_angles_degrees": [100.0, 105.0, 108.8], "iao_charge": 1.2, "iao_charge_in_the_clean_stack": 1.46}, {"atom": "Zn20", "bonds_angstrom": {"O107": 1.978, "O77": 1.989, "O84": 1.994, "Zn29": 2.85, "Zn21": 2.857}, "iao_charge": 1.17, "iao_charge_in_the_clean_stack": 1.45}], "distances_across_the_defect_angstrom": {"Zn21–Zn29": 2.83, "Zn29–Zn20": 2.85, "Zn21–Zn20": 2.86, "Zn21–Zn15": 2.94, "Zn29–Zn15": 2.99, "Zn15–Zn20": 3.1}, "new_bonds_angstrom": {"Zn20–Zn21": 2.86, "Zn20–Zn29": 2.85, "Zn21–Zn29": 2.83}, "largest_move_of_a_host_atom_angstrom": {"within 5 Å": 0.23, "beyond": 0.05}, "localised_orbitals": [{"eV": 0.69, "spin": "both", "filling": 1.0, "share_on_the_near_atoms": 0.83, "largest_shares": {"Zn21": 0.13, "Zn29": 0.13, "Zn20": 0.12, "Zn15": 0.11}}, {"eV": 5.29, "spin": "both", "filling": 0.0, "share_on_the_near_atoms": 0.41, "largest_shares": {"Zn21": 0.07, "Zn20": 0.06, "Zn29": 0.04, "Zn15": 0.04}}], "included_correction_for_periodic_images_eV": 0.0, "near_atoms_angstrom": {"Zn21": [1.65, 0.54, 0.06], "Zn29": [-0.8, 0.54, 1.48], "Zn20": [0.02, -1.81, 0.08], "Zn15": [-0.84, 0.71, -1.51], "O107": [-0.91, -2.55, -1.5], "O106": [2.71, -0.01, -1.52], "O97": [-2.71, 0.01, -1.55], "O79": [-0.89, 2.53, 1.6], "O89": [1.84, 2.53, 0.03], "O73": [-2.71, -0.02, 1.63], "O84": [1.84, -2.62, 0.09], "O66": [0.03, -0.05, 3.21], "O77": [-0.89, -2.6, 1.66], "O67": [2.77, -0.03, 1.64], "Zn19": [0.0, 3.25, -0.03], "O112": [-0.89, 2.67, -1.68], "O228": [-0.07, 0.24, -3.27]}}, "change of HSE06's formation energy in a cell of twice the area, eV": -0.01}], "to_add_to_HSE06's_formation_energies_eV": {"with O from ZnO that is in equilibrium with the element Zn": -3.1}, "agreement_of_the_functionals": {"formation_energies_of_one_sign": "2 of 3"}, "run_times": ["r²SCAN relaxation in our DFT code, 19 runs (252 to 253 atoms): 62 to 334 s each on 16 vCPUs (AMD EPYC, AMD EPYC 9755, Intel Xeon, Intel Xeon 6975P-C).", "search of the defect's forms with the learned potential PET-MAD, 2 runs (252 atoms): 238 to 270 s each on 16 vCPUs (AMD EPYC).", "r²SCAN single point with a search for lower states in our DFT code, 4 runs (252 to 253 atoms): 106 to 431 s each on 16 vCPUs (AMD EPYC, Intel Xeon).", "r²SCAN rough single points on the proposed forms in our DFT code, 3 runs (252 atoms): 65 to 169 s each on 16 vCPUs (Intel Xeon).", "relaxations with a learned potential, and not DFT, 6 runs (252 atoms): 8 to 15 s each on one shared H100.", "HSE06 relaxation in our DFT code, 4 runs (252 to 253 atoms): 286 to 603 s each on 16 vCPUs (AMD EPYC).", "HSE06 single point with a search for lower states in our DFT code (253 atoms): 45 s on one H200.", "HSE06 single point with a search for lower states in our DFT code, 7 runs (252 atoms): 522 to 1,614 s each on 32 vCPUs (AMD EPYC, Intel Xeon).", "HISS single point with a search for lower states in our DFT code, 3 runs (252 atoms): 565 to 2,646 s each on 32 vCPUs (AMD EPYC, Intel Xeon).", "HISS single point with a search for lower states in our DFT code (253 atoms): 56 s on one H200.", "TASK single point with a search for lower states in our DFT code, 4 runs (252 to 253 atoms): 127 to 232 s each on 16 vCPUs (AMD EPYC, Intel Xeon 6975P-C).", "HSE06 relaxation in our DFT code (506 atoms): 1,159 s on 60 vCPUs (Intel Xeon).", "HSE06 relaxation in our DFT code, 3 runs (505 atoms): 30 to 55 s each on one H100."]}